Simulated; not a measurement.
{"formula": "Na2AuTeI6", "space_group": "P1", "property": "band gap", "method": {"name": "HSE06, without phonons or spin–orbit coupling", "program": "dft", "known_error": "We have no test on such magnets, and in our tests on 44 magnetic insulators of 3d metals HSE06 missed the measured gap by 0.7 eV on average."}, "notes": ["Whether the gap is direct is judged in the zone of the magnetic cell, which is twice as large as the crystal's primitive cell and folds its bands.", "Spin–orbit coupling, which is left out, may narrow this gap.", "In our tests on 207 iodides, it took 0.2 eV off the gap in the median, and up to 0.5.", "HSE06 with spin–orbit coupling isn't set up here for magnets.", "The remaining notes are on the crystal's structure and ground state.", "The ground state's band edges weren't searched for again with spin–orbit coupling, so its gap with that may be too wide. The ground state's two gaps alone don't show whether spin–orbit coupling has inverted the bands.", "r²SCAN+rVV10 can choose the wrong magnetic order, or give one to a crystal that really has none."], "structure": {"cell": {"a": 7.352, "b": 7.86, "c": 8.209, "alpha": 67.27, "beta": 67.73, "gamma": 64.41}, "sites": [["Na", "1a", 0, 0, 0], ["Na", "1a", 0.4497, 0.5136, 0.5105], ["Au", "1a", 0.1621, 0.1654, 0.4611], ["Te", "1a", 0.6597, 0.6669, 0.9666], ["I", "1a", 0.0275, 0.7814, 0.7288], ["I", "1a", 0.2761, 0.5708, 0.1927], ["I", "1a", 0.3823, 0.1012, 0.6799], ["I", "1a", 0.5803, 0.8934, 0.218], ["I", "1a", 0.749, 0.4115, 0.7442], ["I", "1a", 0.9072, 0.2458, 0.2683]], "relaxed_in": "r²SCAN+rVV10", "starting_structure": "a calculated one from the Alexandria database"}, "values": {"band_gap_eV": 0.57, "gap_type": "indirect", "least_direct_gap_eV": 0.72, "band_gap_with_spin_orbit_eV": null, "sizes_of_the_largest_moments_within_atomic_spheres_μB": {"Te": 0.36}}, "ground_state": {"method": "r²SCAN+rVV10", "program": "dft", "energy_above_hull_meV_per_atom": 98, "band_gap_eV": 0.22, "band_gap_with_spin_orbit_eV": 0.13, "magnetic_order": "antiferromagnetic"}, "run_times": {"this_property": ["HSE06 single point with band energies, 2 runs (20 atoms, 12 k-points, spin-polarised): 2.4 min (bands at 7 k-points) and 3.6 min (bands at 8 k-points) on 32 vCPUs (Intel Xeon)."]}}